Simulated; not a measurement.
{"film": "organosilicate glass (SiCOH) with one methyl group to each Si", "guest": "Y", "method": "Plane-wave PAW DFT in our DFT code, at Γ, in fixed periodic cells with one added atom of the guest. Many starts were proposed by a learned potential, and r²SCAN found every structure here, with a cutoff of 330 eV, coarse grids and a held total spin. Energies are single points at those structures, with a free spin and the program's search for lower electronic states, in r²SCAN, r²SCAN+rVV10 and PBEsol at 570 eV, and in HSE06 and DD-PBE0 at 510 eV. (The cutoffs are smooth, and the program's warnings quote their upper ends, 10% higher.) Another method may prefer another site, spin or path than r²SCAN's. DD-PBE0 is PBE0 with 1/ε∞ of exact exchange, here 0.47. A full shell with a wide gap was tested for a magnetic state only in r²SCAN. There is no spin–orbit coupling, and no thermal or zero-point term. A cell's highest filled and lowest empty Kohn–Sham levels are given where they lie at the guest, shifted for its images, which can put them outside the gap.", "cells": "The film is modelled by 5 periodic cells, with no surface, which were chosen from 12 for a low energy and a wide gap. Each was built from chosen groups, with no dangling bond, by Wooten, Winer and Weaire's bond switching on our own rough springs, at a chosen 1.3 g/cm³, so its chemistry is assumed, and a deposited film has more defects. The learned potential PET-MAD-S 1.6 then relaxed each, with or without a brief anneal, and kept whichever of 70 or more local disturbances lowered it, and r²SCAN+rVV10 relaxed it to zero stress. This record uses 3 of them.", "check_against_measurements": "We found no measured energy of solution or charge level to check these against. Ten ions' bonds in silica, two silicate glasses and As₂Se₃ were a mean of 3.7% from those in X-ray absorption, and mostly too long, which missed our mark of 3%. The measured ions have compensating charges nearby, which these lack, and six are in a glass of another composition.", "known_errors": "Cells scatter by a median 0.14 eV, and in 10 trials another seed's first search moved the stablest energy by a mean of 0.15 eV (each about 6% of a typical one), and at worst by 0.65 eV. In cells four times as large, 9 energies at charge +1 moved by a mean of 0.02 eV (about 1%), 16 at +2 by 0.10 eV (2%), and 10 at higher charges by 0.25 eV (5%), and at worst by 0.53 eV. About a tenth of charged sites have a potential that is centred away from the guest, and can be further off. VASP's r²SCAN, at the same structures, differed from 21 energies of solution by a mean of 0.04 eV (1.5%). A search twice as hard found a site over 0.1 eV lower for 16 of 81 charges, and ended that much higher for 3. Real films have rarer and deeper sites, and other defects, than a few small cells do, and their density may differ.", "film_alone": {"atoms_in_a_cell": {"Si": 22, "C": 22, "O": 33, "H": 66}, "density_g_per_cm3": 1.5, "r²SCAN_permittivity_at_Γ_as_a_median_of_three_cells": {"static": 3.07, "optical": 2.14}, "gap_at_Γ_eV": {"r²SCAN": 6.06, "r²SCAN+rVV10": 5.91, "PBEsol": 5.47, "HSE06": 6.88, "DD-PBE0": 9.55}}, "definitions": "An energy of solution is that of moving one atom from its own crystal (hcp Y, relaxed in each semilocal method on a dense mesh), or from the vacuum, to the lowest site found in a cell. Any electrons go to or from the middle of that method's gap. A real contact sets another Fermi level, and each eV higher adds the charge × 1 eV, so a negative energy needn't mean that the metal dissolves. A charge is the whole cell's, and needn't be the guest's oxidation state. Its images are corrected by Kumagai and Oba's scheme. Charges from 0 to +2 were tried. A learned potential relaxed over 100 starts in a cell, in its voids and its bonds, and at each charge r²SCAN relaxed the lowest few and some others. In cell 1 r²SCAN also started from low sites found there for Sc. The guest replaces no atom, so a slow reaction with the film could end lower. A charge has values only if r²SCAN leaves no loose electron, hole or spin in the film in at least half of the cells, though the film's own bonds may take up or give a pair of electrons. A level under 0 or over the gap lies in a band. Two of the film's atoms count as bonded up to 0.33 Å over their covalent radii's sum, unless both are Si, Ge, B or P and they share two or more N, O or C neighbours. A bond is listed as broken or made only if their distance also changes by over 0.5 Å, and a metal's contacts with metals, Si or Ge aren't listed.", "stablest_charge_at_mid-gap": {"r²SCAN": "+1", "r²SCAN+rVV10": "+1", "PBEsol": "+1", "HSE06": "+1", "DD-PBE0": "+1"}, "its_mean_energy_of_solution_eV": {"from_its_crystal": {"r²SCAN": -1.01, "r²SCAN+rVV10": -1.2, "PBEsol": -0.84}, "from_the_free_atom": {"r²SCAN": -5.12, "r²SCAN+rVV10": -5.54, "PBEsol": -5.45, "HSE06": -4.97, "DD-PBE0": -5.23}}, "references'_moments_μB": {"the_free_atom": 1.0, "an_atom_of_its_crystal": {"r²SCAN": 0.7, "r²SCAN+rVV10": 0.6, "PBEsol": 0.0}}, "mean_charge_levels_over_the_valence_edge_eV": {"r²SCAN": {"+2/+1": 0.78, "+1/0": 4.72}, "r²SCAN+rVV10": {"+2/+1": 0.78, "+1/0": 4.69}, "PBEsol": {"+2/+1": 0.53, "+1/0": 4.45}, "HSE06": {"+2/+1": 1.46, "+1/0": 5.43}, "DD-PBE0": {"+2/+1": 3.2, "+1/0": 7.12}}, "methods_agree_on": {"the_stablest_charge": true, "the_sign_from_its_crystal": true, "the_sign_from_the_free_atom": true}, "by_charge": {"0": {"mean_from_its_crystal_eV": {"r²SCAN": 0.69, "r²SCAN+rVV10": 0.53, "PBEsol": 0.88}, "mean_from_the_free_atom_eV": {"r²SCAN": -3.43, "r²SCAN+rVV10": -3.81, "PBEsol": -3.73, "HSE06": -2.98, "DD-PBE0": -2.88}, "r²SCAN_lowest_sites": {"cell 1": {"from_its_crystal_eV": 0.54, "film's_bonds_changed": {"broken": {"Si–O": 2, "C–H": 1}, "made": {"Si–C": 1, "Si–H": 1}}, "neighbours_Å": "O 2.05, O 2.12, O 2.47, O 2.49, O 2.70, H 2.79", "guest's_Bader_charge_e": 1.79, "cell's_moment_μB": 1.0, "guest's_Hirshfeld_moment_μB": 0.51, "highest_filled_level": {"over_the_film's_valence_edge_eV": 5.28, "share_on_the_guest": 0.37}, "atoms_within_3.6_Å_of_the_guest_xyz": "O -1.15 -1.51 -0.77; O 2.00 -0.59 0.34; O -0.29 1.24 -2.11; O -0.12 2.49 0.03; O 0.52 1.46 2.21; H 0.06 -0.96 2.62; Si -0.11 2.81 -1.57; Si -0.21 2.81 1.66; Si 0.63 0.23 3.32"}, "cell 2": {"from_its_crystal_eV": 0.64, "film's_bonds_changed": {"broken": {"Si–O": 3, "C–H": 1}, "made": {"Si–C": 1, "Si–H": 1, "Si–O": 1}}, "neighbours_Å": "O 2.10, O 2.17, O 2.47, O 2.50, O 2.65, O 2.75", "guest's_Bader_charge_e": 1.78, "cell's_moment_μB": 1.0, "guest's_Hirshfeld_moment_μB": 0.54, "highest_filled_level": {"over_the_film's_valence_edge_eV": 5.16, "share_on_the_guest": 0.38}, "atoms_within_3.6_Å_of_the_guest_xyz": "O 0.36 -1.75 1.10; O 1.64 1.22 -0.74; O 0.71 1.04 2.12; O -0.30 -1.90 -1.60; O -0.65 2.50 0.60; O 0.33 0.31 -2.72; Si 1.69 1.21 -2.32; H -3.01 -0.23 -1.01; Si 0.17 2.60 2.01; Si -0.17 -1.18 -3.09; Si 1.53 -2.28 2.03"}, "cell 3": {"from_its_crystal_eV": 0.87, "film's_bonds_changed": {"broken": {"Si–O": 2}}, "neighbours_Å": "O 2.08, O 2.14, O 2.42, O 2.49, O 2.51, O 3.08, O 3.14", "guest's_Bader_charge_e": 2.18, "cell's_moment_μB": 1.0, "guest's_Hirshfeld_moment_μB": 0.16, "highest_filled_level": {"over_the_film's_valence_edge_eV": 3.49, "share_on_the_guest": 0.11}, "lowest_empty_level": {"over_the_film's_valence_edge_eV": 5.28, "share_on_the_guest": 0.16}, "atoms_within_3.6_Å_of_the_guest_xyz": "O -0.23 -0.56 -1.99; O -0.43 2.05 -0.43; O 1.63 -1.78 0.06; O 1.80 1.01 1.39; O -2.36 0.70 0.50; Si 0.56 -2.63 1.19; Si -2.01 2.17 -0.31; O 2.98 0.23 -0.74; O -0.29 1.39 2.80; Si 2.99 -1.42 -0.75; Si 3.12 1.34 0.45; Si 0.01 -0.08 -3.50; Si 1.32 1.60 2.87"}}}, "+1": {"mean_from_its_crystal_eV": {"r²SCAN": -1.01, "r²SCAN+rVV10": -1.2, "PBEsol": -0.84}, "mean_from_the_free_atom_eV": {"r²SCAN": -5.12, "r²SCAN+rVV10": -5.54, "PBEsol": -5.45, "HSE06": -4.97, "DD-PBE0": -5.23}, "r²SCAN_lowest_sites": {"cell 1": {"from_its_crystal_eV": -1.46, "charge_correction_in_that_eV": 0.54, "film's_bonds_changed": {"broken": {"Si–O": 2, "C–H": 1}, "made": {"Si–C": 1, "Si–H": 1}}, "neighbours_Å": "O 2.03, O 2.05, O 2.38, O 2.44, O 2.45", "guest's_Bader_charge_e": 2.28, "cell's_moment_μB": 0, "atoms_within_3.6_Å_of_the_guest_xyz": "O 1.93 -0.63 0.10; O -1.40 -1.47 -0.27; O -0.35 1.21 -2.02; O -0.32 2.41 0.10; O 0.01 1.17 2.15; H -0.26 -1.15 2.85; Si -0.27 2.80 -1.50; Si -0.48 2.70 1.72; Si 0.31 0.10 3.43; Si -2.06 -2.82 -0.83"}, "cell 2": {"from_its_crystal_eV": -1.14, "charge_correction_in_that_eV": 0.55, "film's_bonds_changed": {"broken": {"Si–O": 3, "C–H": 1}, "made": {"Si–C": 1, "Si–H": 1, "Si–O": 1}}, "neighbours_Å": "O 2.06, O 2.09, O 2.45, O 2.47, O 2.47, O 2.54", "guest's_Bader_charge_e": 2.27, "cell's_moment_μB": 0, "atoms_within_3.6_Å_of_the_guest_xyz": "O 0.50 -1.70 1.04; O 1.72 1.01 -0.62; O -0.90 2.16 0.71; O -0.62 -1.91 -1.44; O 0.62 0.91 2.22; O 0.31 0.17 -2.51; Si 1.73 1.05 -2.22; H -2.88 -0.21 -1.17; Si 0.00 2.43 2.09; Si -0.26 -1.30 -2.95; Si 1.53 -2.36 2.07"}, "cell 3": {"from_its_crystal_eV": -0.43, "charge_correction_in_that_eV": 0.5, "film's_bonds_changed": {"broken": {"Si–O": 2, "C–H": 1}, "made": {"Si–C": 1, "Si–H": 1}}, "neighbours_Å": "O 2.12, O 2.14, O 2.54, O 2.56, O 2.59, O 2.69", "guest's_Bader_charge_e": 2.33, "cell's_moment_μB": 0, "lowest_empty_level": {"over_the_film's_valence_edge_eV": 4.65, "share_on_the_guest": 0.49}, "atoms_within_3.6_Å_of_the_guest_xyz": "O -0.86 1.85 -0.59; O -0.39 -2.08 -0.35; O 0.13 1.36 2.15; O 1.37 0.08 -2.16; O 2.33 1.12 -0.11; O -1.99 0.07 1.81; H -2.20 -0.86 -1.71; H 0.29 -1.69 2.42; H 1.94 -1.58 1.69; H -1.53 0.56 -2.56; Si -1.52 1.54 2.41; Si 2.45 1.29 -1.76; C -2.10 -0.36 -2.68; C 1.31 -2.06 2.45; Si -1.98 2.92 -0.13; H 2.19 -2.64 -0.96"}}}, "+2": {"mean_from_its_crystal_eV": {"r²SCAN": 1.24, "r²SCAN+rVV10": 0.97, "PBEsol": 1.36}, "mean_from_the_free_atom_eV": {"r²SCAN": -2.87, "r²SCAN+rVV10": -3.37, "PBEsol": -3.25, "HSE06": -2.99, "DD-PBE0": -3.66}, "r²SCAN_lowest_sites": {"cell 1": {"from_its_crystal_eV": 0.86, "charge_correction_in_that_eV": 2.19, "film's_bonds_changed": "none", "neighbours_Å": "O 2.37, O 2.42, O 2.46, O 2.46, O 2.48, O 2.58, O 2.81, O 2.86", "guest's_Bader_charge_e": 1.76, "cell's_moment_μB": 1.0, "guest's_Hirshfeld_moment_μB": 0.65, "highest_filled_level": {"over_the_film's_valence_edge_eV": 2.5, "share_on_the_guest": 0.61}, "lowest_empty_level": {"over_the_film's_valence_edge_eV": 3.69, "share_on_the_guest": 0.37}, "atoms_within_3.6_Å_of_the_guest_xyz": "O -1.61 0.02 1.74; O 0.75 0.69 2.19; O 0.32 1.83 -1.61; O 1.97 -1.45 0.32; O -1.00 -1.35 -1.82; O -2.01 0.92 -1.32; O 2.38 0.35 -1.44; O -0.09 -2.78 0.66; Si -2.48 -0.64 -1.55; Si 3.10 -0.32 -0.13; Si -0.70 0.63 3.01; Si 1.35 -2.93 -0.12; Si -1.24 2.15 -2.12; O -3.16 -1.07 -0.13; Si 1.92 1.78 -2.08; Si -2.89 -1.03 1.47; O 3.17 0.73 1.11; O 1.09 -2.87 -1.71; Si 2.38 1.00 2.51"}, "cell 2": {"from_its_crystal_eV": 1.78, "charge_correction_in_that_eV": 2.18, "film's_bonds_changed": "none", "neighbours_Å": "H 2.28, O 2.38, O 2.40, O 2.41, O 2.53, O 2.59", "guest's_Bader_charge_e": 1.78, "cell's_moment_μB": 1.0, "guest's_Hirshfeld_moment_μB": 0.67, "highest_filled_level": {"over_the_film's_valence_edge_eV": 1.88, "share_on_the_guest": 0.57}, "lowest_empty_level": {"over_the_film's_valence_edge_eV": 3.12, "share_on_the_guest": 0.6}, "atoms_within_3.6_Å_of_the_guest_xyz": "H -1.00 1.44 1.46; O -0.22 1.84 -1.49; O 1.53 -1.14 1.46; O -1.19 -0.97 -1.85; O 2.50 0.28 -0.33; O -2.54 -0.44 0.19; C -0.69 2.44 1.07; H 0.40 2.56 1.17; Si -2.42 -1.65 -0.95; Si 2.87 -1.14 0.45; Si -1.16 2.93 -0.65; O -1.65 -2.84 -0.20; H 1.67 -2.87 -0.85; Si 0.65 1.78 -2.92; Si 1.12 -1.47 3.08; O 0.29 0.34 -3.57; H -0.68 0.16 3.53"}, "cell 3": {"from_its_crystal_eV": 1.08, "charge_correction_in_that_eV": 2.17, "film's_bonds_changed": "none", "neighbours_Å": "O 2.31, O 2.31, O 2.32, O 2.33, O 2.44, H 2.73", "guest's_Bader_charge_e": 1.7, "cell's_moment_μB": 1.0, "guest's_Hirshfeld_moment_μB": 0.71, "highest_filled_level": {"over_the_film's_valence_edge_eV": 1.34, "share_on_the_guest": 0.6}, "lowest_empty_level": {"over_the_film's_valence_edge_eV": 3.19, "share_on_the_guest": 0.37}, "atoms_within_3.6_Å_of_the_guest_xyz": "O 0.08 1.29 1.91; O -1.31 -0.58 -1.82; O 2.12 0.46 0.80; O 0.97 -1.49 -1.50; O -2.11 0.42 1.16; H -1.42 2.26 -0.54; Si -0.40 -1.84 -2.43; Si 1.73 1.43 2.11; Si -1.47 1.15 2.52; C -1.86 2.19 -1.54; Si -2.55 0.53 -2.01; Si 3.51 0.40 -0.17; H -1.14 2.55 -2.26"}}}}, "run_times": ["the guest's starting places, by geometry alone, 3 runs: 15 to 17 s each on 4 vCPUs (AMD EPYC).", "relaxations with a learned potential, and not DFT, 18 runs (144 atoms): 9 to 39 s each on one shared H100.", "relaxations at each charge, in r²SCAN at the searches' cutoff, in our DFT code, 3 runs (144 atoms): 941 to 3,230 s each on 16 vCPUs (AMD EPYC, Intel Xeon).", "relaxations at each charge, in r²SCAN at the searches' cutoff, in our DFT code, 6 runs (144 atoms): 99 to 597 s each on 4 vCPUs (AMD EPYC 9755).", "relaxations of the film with the guest taken out, in r²SCAN at the searches' cutoff, in our DFT code, 4 runs (143 atoms): 462 to 1,853 s each on 4 vCPUs (AMD EPYC 9755, Intel Xeon).", "single points in r²SCAN, with the search for lower states, in our DFT code, 4 runs (143 atoms): 60 to 136 s each on 8 vCPUs (AMD EPYC 9755).", "single points in r²SCAN, then r²SCAN+rVV10, then PBEsol, with the search for lower states, in our DFT code, 12 runs (143 to 144 atoms): 48 to 568 s each on 8 vCPUs (AMD EPYC, AMD EPYC 9755, Intel Xeon).", "single points in HSE06, then DD-PBE0, with the search for lower states, in our DFT code, 3 runs (143 atoms): 13 to 17 s each on one H200.", "single points in HSE06, then DD-PBE0, with the search for lower states, in our DFT code, 9 runs (144 atoms): 26 to 39 s each on one H100.", "the free atom in r²SCAN, in our DFT code (1 atoms): 145 s on 8 vCPUs (AMD EPYC).", "the free atom in r²SCAN+rVV10, in our DFT code (1 atoms): 207 s on 8 vCPUs (AMD EPYC).", "the free atom in PBEsol, in our DFT code (1 atoms): 84 s on 8 vCPUs (AMD EPYC).", "the free atom in HSE06, in our DFT code (1 atoms): 171 s on 8 vCPUs (AMD EPYC).", "the free atom in DD-PBE0, in our DFT code (1 atoms): 544 s on 8 vCPUs (AMD EPYC).", "the guest's own crystal, relaxed in r²SCAN, in our DFT code (2 atoms): 64 s on 8 vCPUs (AMD EPYC).", "the guest's own crystal, relaxed in r²SCAN+rVV10, in our DFT code (2 atoms): 63 s on 8 vCPUs (AMD EPYC).", "the guest's own crystal, relaxed in PBEsol, in our DFT code (2 atoms): 26 s on 8 vCPUs (AMD EPYC)."]}